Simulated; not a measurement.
{"formula": "RbRa2Fe2F9", "space_group": "P1", "property": "relaxed structure and formation energy", "method": {"name": "r²SCAN+U (U = 2.5 eV on Fe)", "program": "dft", "known_error": "On oxides and halides with a U in our tests, it missed measured formation enthalpies by 0.03 eV per atom and volumes by 1% on average."}, "notes": ["DFT took every step of the relaxation. No distortion of lower symmetry was looked for, except any that an order of spins or orbitals brings, so the crystal may be unstable against one.", "The values with spin–orbit coupling rest on a further run, with no atom moved and the spins started along c. All the others leave it out.", "The hull is built from a list of measured and predicted phases of these elements, in the same method. Most of those were relaxed by a learned potential and then loosely by DFT, which in a few left the potential's cell as it was.", "The energies of the metals with a U, and of O₂, F₂ and Cl₂, each have a shift that is fitted to measured formation enthalpies.", "In our tests on fluorides of Cr and Co, the method favoured the metal's higher valence by about 0.2 eV per metal atom, which bears on the energy above the hull.", "A label such as Ra1 counts that element's sites, in the structure's order.", "The formation energy is relative to bcc Rb, bcc Ra, Fe's fitted energy and F₂'s fitted energy.", "Nearly all the compounds of Ra from which the hull is built are copies of like elements' compounds, so a missing competing phase is likelier than usual.", "Radium has no stable isotope, so this crystal is radioactive.", "In our tests on five chlorides and bromides, the gap in r²SCAN with a U was up to 1.5 eV too narrow. We have tested no fluoride, whose gap may be several eV too narrow.", "r²SCAN+U can choose the wrong magnetic order, or give one to a crystal that really has none.", "With a U, an order of the d orbitals can distort a crystal far more than it really does."], "caution": "Some of these results are doubtful; see the notes after them.", "values": {"formation_energy_eV_per_atom": -3.293, "energy_above_hull_meV_per_atom": 6, "band_gap_eV": 3.4, "gap_is_direct": false, "least_direct_gap_eV": 3.44, "density_g_per_cm3": 6.2, "volume_Å3_per_atom": 15.7, "magnetic_order": "ferrimagnetic", "kind_of_order_is_decided_in_this_method": true, "net_moment_μB_per_formula_unit": 0.0, "formation_energy_with_spin_orbit_eV_per_atom": -3.291, "band_gap_with_spin_orbit_eV": 3.41, "dimensions_of_bonding": 3, "is_polar": true, "nearest_neighbours_Å": {"Fe–F": 1.96, "Ra–F": 2.72, "Rb–F": 2.85}, "neighbours": {"Rb": "12 F at 2.85 to 3.25 Å [RbF₁₂ anticuboctahedron]", "Ra1": "12 F at 2.76 to 3.03 Å [RaF₁₂ cuboctahedron]", "Ra2": "12 F at 2.72 to 3.26 Å [RaF₁₂ anticuboctahedron]", "Fe1 and Fe2": "6 F at 1.96 to 2.22 Å [FeF₆ octahedron, uneven bonds, angles 83 to 104°]", "F1, F2 and F6": "1 Fe at 1.96 to 2.05 Å, 3 Ra at 2.78 to 3.10 Å and 1 Rb at 2.85 to 2.88 Å", "F3, F7 and F8": "2 Fe at 2.05 to 2.22 Å (170 to 177° apart), 3 Ra at 2.96 to 3.26 Å and 1 Rb at 2.97 to 3.25 Å", "F4, F5 and F9": "1 Fe at 1.96 to 2.04 Å, 2 Ra at 2.72 to 2.83 Å and 2 Rb at 2.93 to 3.07 Å"}, "shortest_distances_of_other_pairs_Å": {"Rb–Fe": 3.61, "Ra–Fe": 3.65, "Rb–Ra": 3.91}, "lowest_mixture_of_other_formulas": [{"formula": "RaFeF4", "space_group": "Cmc2_1", "share_of_atoms": 0.429, "formation_energy_eV_per_atom": -3.334, "structure_is_by_analogy": true}, {"formula": "RbFeF3", "space_group": "I4/mcm", "share_of_atoms": 0.357, "formation_energy_eV_per_atom": -2.786, "structure_is_by_analogy": true}, {"formula": "RaF2", "space_group": "Fm-3m", "share_of_atoms": 0.214, "formation_energy_eV_per_atom": -4.086}], "energy_above_that_mixture_meV_per_atom": 6}, "structure": {"cell": {"a": 5.922, "b": 5.986, "c": 7.873, "alpha": 90.47, "beta": 112.05, "gamma": 119.06}, "sites": [["Rb", "1a", 0, 0, 0], ["Ra", "1a", 0.425, 0.2154, 0.6424], ["Ra", "1a", 0.8406, 0.4212, 0.2643], ["Fe", "1a", 0.2156, 0.6122, 0.8264], ["Fe", "1a", 0.6412, 0.822, 0.4649], ["F", "1a", 0.3846, 0.9389, 0.3226], ["F", "1a", 0.3858, 0.4315, 0.3284], ["F", "1a", 0.3872, 0.7019, 0.6297], ["F", "1a", 0.485, 0.4841, 0.9577], ["F", "1a", 0.4868, 0.0011, 0.9564], ["F", "1a", 0.898, 0.9368, 0.3276], ["F", "1a", 0.9157, 0.725, 0.6454], ["F", "1a", 0.924, 0.2265, 0.6293], ["F", "1a", 0.9686, 0.4786, 0.957]], "relaxed_in": "r²SCAN+U (U = 2.5 eV on Fe)", "before_relaxation": {"source": "a guess, made by putting other elements into another crystal's structure, with its cell estimated from like compounds, by learned potentials and a fit to DFT's volumes", "space_group": "R3m", "cell": {"a": 5.965, "c": 21.153}, "sites": [["Rb", "3a", 0, 0, 0], ["Ra", "3a", 0, 0, 0.2162], ["Ra", "3a", 0, 0, 0.4244], ["Fe", "3a", 0, 0, 0.6102], ["Fe", "3a", 0, 0, 0.8224], ["F", "9b", 0.1593, 0.8407, 0.3221], ["F", "9b", 0.1598, 0.8402, 0.5448], ["F", "9b", 0.1736, 0.8264, 0.7777]]}}, "notes_on_the_results": {"notes": ["The crystal's structure is within 0.1 Å of space group Cm.", "The crystal's relaxation began in space group R3m with 14 atoms in the primitive cell, and didn't keep that symmetry.", "Through its 12 F, Ra1 shares faces with 4 Ra and 6 Fe, and corners with 6 Ra. Through its 12 F, Ra2 shares faces with 4 Ra and 4 Fe, and corners with 6 Ra and 3 Fe. Through its 6 F, Fe1 shares faces with 4 Ra, and corners with 3 Ra and 3 Fe (Fe–F–Fe 170 to 177°). Through its 6 F, Fe2 shares faces with 6 Ra, and corners with 3 Fe (Fe–F–Fe 170 to 177°). That count leaves out Rb.", "No other structure of this formula was found to lie lower.", "Its opposed Fe moments are equal, as in an antiferromagnet, and it counts as ferrimagnetic only because no symmetry relates their sites.", "Occupations of the d shells' natural orbitals, out of 1 for each spin, with U = 2.5 eV on Fe: Fe1, majority 1.00 × 4, 0.99 and minority 0.99, 0.09, 0.07, 0.03 × 2; Fe2, majority 1.00 × 4, 0.99 and minority 0.99, 0.10, 0.07, 0.03 × 2.", "The electrons with a U may settle in several states, and this is the lowest that a search found in this cell. The orbitals with a U have less symmetry than the starting structure, and the atoms were free to follow.", "The band gap is indirect, from the zone-boundary point k = (0, 0.5, −0.5) to Γ. Both edges of the gap belong to the spin of the negative moments. The least direct gap within one spin lies at Γ. Here k is in the reciprocal axes of the conventional cell."]}, "run_times": {"relaxation_and_ground_state": ["r²SCAN+U single point, 14 runs (14 atoms): from 41 s (36 k-points, spin-polarised, light settings) to 17 min (48 k-points, spin-polarised) on 4 vCPUs (Intel Xeon), summing to 73 min.", "r²SCAN+U single point, 14 runs (28 atoms, 16 k-points, spin-polarised, light settings): 30 to 49 s each on 16 vCPUs (Intel Xeon), summing to 8.7 min.", "r²SCAN+U search for the lowest filling of the orbitals, 3 runs (14 atoms, spin-polarised, light settings): from 19 s (12 k-points) to 6.7 min (16 k-points) on 4 vCPUs (Intel Xeon), summing to 9.9 min.", "r²SCAN+U relaxation, 6 runs (spin-polarised): from 2.9 min (14 atoms, 48 k-points, 7 steps) to 25 min (14 atoms, 48 k-points, 21 steps) on 16 vCPUs (Intel Xeon), summing to 58 min.", "r²SCAN+U single point with band energies, 3 runs (14 atoms, spin-polarised): from 41 s (32 k-points, bands at 14 k-points) to 4.1 min (168 k-points, bands at 191 k-points) on 16 vCPUs (Intel Xeon), summing to 8.1 min.", "r²SCAN+U+SOC single point with band energies (14 atoms, 32 k-points, bands at 14 k-points): 2.9 min on 16 vCPUs (Intel Xeon).", "Together these used 26 vCPU-hours."]}}